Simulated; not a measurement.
{"formula": "Sr3AlO4F", "space_group": "I4/mcm", "property": "band gap under pressure", "method": {"name": "r²SCAN, from cells of slightly less and more volume with the shape and atoms relaxed, at 0 K", "program": "dft", "known_error": "In our tests of r²SCAN on nine mostly stiff crystals without moments, the gap's dE/d ln V was on average 1.0 eV from the measured one and its dE/dP 7 meV per GPa, though a soft crystal's error per GPa can be many times that."}, "notes": ["The remaining notes are on the crystal's structure and ground state.", "The gap in r²SCAN is typically 20 to 30% too narrow, by our tests."], "values": {"gap_slope_with_pressure_meV_per_GPa": 89.8, "gap_slope_with_log_volume_eV": -8.98, "least_direct_gap_slope_with_log_volume_eV": -8.97, "hydrostatic_bulk_modulus_GPa": 99.9}, "structure": {"cell": {"a": 6.754, "c": 11.158}, "sites": [["Sr", "4a", 0, 0, 0.25], ["Sr", "8h", 0.1678, 0.6678, 0], ["Al", "4b", 0, 0.5, 0.25], ["O", "16l", 0.1426, 0.6426, 0.3517], ["F", "4c", 0, 0, 0]], "relaxed_in": "r²SCAN", "starting_structure": "a calculated one from the Materials Project"}, "ground_state": {"method": "r²SCAN", "program": "dft", "energy_above_hull_meV_per_atom": 0, "band_gap_eV": 5.06, "magnetic_order": "none"}, "notes_on_the_results": {"notes": ["With 2% less and more volume (steps of 0.02 in ln V), and the shape and atoms relaxed, the pressure changes by +2.09 and −1.91 GPa, which is a bulk modulus of 99.9 GPa. Each 1% of volume changes a by 0.38% and c by 0.24%.", "The r²SCAN gap changes by +180 meV when squeezed and by −179 meV when stretched, so dE/d ln V is −8.98 eV and dE/dP is 89.8 meV per GPa.", "The least direct gap changes by +176 meV when squeezed and by −183 meV when stretched, so its dE/d ln V is −8.97 eV and its dE/dP is 89.8 meV per GPa."]}, "run_times": {"this_property": ["r²SCAN relaxation in a fixed cell, 5 runs (18 atoms, 144 k-points): from 5 s (1 step) to 36 s (5 steps) on 16 vCPUs, summing to 95 s.", "r²SCAN single point with band energies, 3 runs (18 atoms, bands at 32 k-points): from 17 s (36 k-points) to 20 s (32 k-points) on 4 vCPUs (Intel Xeon), summing to 56 s.", "Together these used 29 vCPU-minutes."]}}